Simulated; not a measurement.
{"property": "segregation of a dopant, solute or vacancy to a planar fault", "host": "Au", "host_structure": "fcc", "fault": "intrinsic stacking fault on (1 1 1)", "guest": "Pd on a site of Au", "series": ["Guests on sites of Au at the intrinsic stacking fault on (1 1 1) in fcc Au"], "definition": "A segregation energy is that of the cell with the guest at a site, less that with it at the reference, 13.1 Å from the fault's middle. A negative one means that the fault binds the guest.", "method": "r²SCAN in VASP 6.6.1, with plane waves and PAW, in a fixed periodic cell of 132 sites, in which the faults lie 26 Å apart and the guest 10.1 Å from its images. The learned potential PET-MAD, which knows no charge, relaxed 15 starts, with the guest or its neighbours pushed off each site. r²SCAN relaxed every atom, from each ideal site, with no shake to break a start's symmetry. It took the PAW files Au and Pd, and our own optimiser moved the atoms. Any Bader charges are critic2's, on VASP's grid, and any moments are within the PAW spheres. The plane waves had a cutoff of 350 eV, with Gaussian smearing of 0.2 eV, and energies are taken to zero width. It was relaxed on 4×4×1 k-points, and its energy is on 6×6×2. Each final structure was run with and without spin, on the coarser mesh, and the lower state kept. PBEsol and RPBE repeated the main sites as single points on r²SCAN's structures, at 350 and 350 eV. The structures were scaled by 0.989 for PBEsol and 1.017 for RPBE, which brings the pure host to that functional's own volume. There is no spin–orbit coupling, and no vibration or temperature. Neighbours are listed out to 3.56 Å, or to 1.22 times the nearest one's distance if that is more. The clean fault's and the perfect crystal's values are from smaller cells, with their own meshes and cutoffs.", "known_errors": "No segregation energy has been checked directly. The changes that they imply in an intrinsic fault's energy missed their check against four measured alloys of Cu and Ag, with 5 to 10% of solute: all fell, as measured, but the median error was 75% (8 mJ/m²), and the three of Cu fell too far. Wider or longer cells, or denser k-meshes, moved the energies of ten substitutional solutes in nonmagnetic elemental metals by 0.005 eV (5%) on average, and at most by 0.02. Larger cells weren't tried in compounds. A search with three times the starts and no symmetry changed one of 13 cases drawn at random, none of them an interstitial, by over 0.01 eV. That was Ni in TiN, by 0.06, which can leave its site in several directions. A metal's expansion is an estimate, corrected by the finer mesh's stress and a guessed stiffness, and can differ by 0.05 Å from its relaxed structure's. Any checks and tests that are quoted were made in another program, our DFT code, on like cells. On six nonmagnetic solutes in metals, the two programs' segregation energies differed on average by 0.005 eV (6%) in r²SCAN, and 0.006 (9%) in PBEsol and RPBE.", "segregation_energy_on_the_site_nearest_the_fault's_middle_eV": {"r2SCAN": 0.059, "PBEsol": 0.066, "RPBE": 0.048}, "agreement": "The methods agree on the sign. They span 0.018, or 31% of their mean size.", "lowest_site_near_the_fault": {"height_ang": -5.98, "segregation_energy_eV": {"r2SCAN": 0.005, "PBEsol": 0.009, "RPBE": 0.004}}, "sites": [{"height_ang": -1.2, "segregation_energy_eV": {"r2SCAN": 0.059, "PBEsol": 0.066, "RPBE": 0.048}, "r2SCAN": {"without_the_guest": {"stacking": "hexagonal", "neighbours_ang": "6 Au at 2.918, 3 Au at 2.926, 3 Au at 2.936"}, "neighbours_ang": "9 Au at 2.897, 3 Au at 2.917", "move_off_the_site_ang": 0.01, "bader_charge_e": 0.1, "segregation_on_the_coarser_mesh_eV": 0.049}}, {"height_ang": -3.59, "segregation_energy_eV": {"r2SCAN": 0.024, "PBEsol": 0.031, "RPBE": 0.02}, "r2SCAN": {"without_the_guest": {"stacking": "cubic", "neighbours_ang": "9 Au at 2.918, 3 Au at 2.926"}, "neighbours_ang": "3 Au at 2.890, 6 Au at 2.896, 3 Au at 2.904", "move_off_the_site_ang": 0.01, "bader_charge_e": 0.1, "segregation_on_the_coarser_mesh_eV": 0.022}}, {"height_ang": -5.98, "segregation_energy_eV": {"r2SCAN": 0.005, "PBEsol": 0.009, "RPBE": 0.004}, "r2SCAN": {"without_the_guest": {"stacking": "cubic", "neighbours_ang": "12 Au at 2.918"}, "neighbours_ang": "12 Au at 2.894", "move_off_the_site_ang": 0.0, "bader_charge_e": 0.1, "segregation_on_the_coarser_mesh_eV": 0.008}}, {"height_ang": -10.74, "segregation_energy_eV": {"r2SCAN": 0.0}, "r2SCAN": {"without_the_guest": {"stacking": "cubic", "neighbours_ang": "12 Au at 2.918"}, "neighbours_ang": "12 Au at 2.894", "move_off_the_site_ang": 0.0, "bader_charge_e": 0.1, "segregation_on_the_coarser_mesh_eV": 0.001}}, {"height_ang": -13.13, "role": "the reference", "stands_at_eV": 0.0, "r2SCAN": {"without_the_guest": {"stacking": "cubic", "neighbours_ang": "12 Au at 2.918"}, "neighbours_ang": "12 Au at 2.895", "move_off_the_site_ang": 0.0, "bader_charge_e": 0.1}}], "change_in_the_fault's_energy_for_each_percent_of_those_sites_mJ_per_m2": {"about": "It's an estimate for dilute guests spread at random, with no segregation. One part sums the energies on the 6 atomic planes of Au nearest the fault, and is uncertain by about 0.7, from the reference alone. The other is from the fault's own stress, as each per cent changes the lattice by −0.052%, taken as alike along all axes.", "r2SCAN": 3.0, "its_parts": {"from_the_sites": 3.8, "from_the_lattice": -0.8}}, "relaxation_volume_at_the_reference_from_the_cell's_pressure_r2SCAN_ang3": -2.8, "clean_fault_r2SCAN": {"energy_mJ_per_m2": 30.9, "expansion_along_the_normal_ang": 0.04, "volume_for_each_site_ang3": 17.6}, "perfect_crystal_r2SCAN": {"space_group": "Fm-3m (225)", "unstrained_cell_to_which_the_indices_refer": {"a_ang": 4.127, "b_ang": 4.127, "c_ang": 4.127, "alpha": 90.0, "beta": 90.0, "gamma": 90.0}, "bulk_modulus_at_fixed_shape_and_sites_GPa": 155}, "structures_r2SCAN": {"about": "The atoms are those nearest the guest, in Å from it, with z along the fault's normal.", "cell_ang": [[8.754, -5.054, 0.0], [0.0, 10.108, 0.0], [0.0, 0.0, 26.255]], "at_a_height_of_-1.2_ang": ["Pd 0.000 0.000 0.000", "Au 1.447 2.508 0.005", "Au 2.896 -0.001 0.005", "Au -1.449 -2.507 0.005", "Au 1.449 -2.507 0.005", "Au -2.896 -0.001 0.005", "Au -1.447 2.508 0.005", "Au 1.448 0.836 -2.368", "Au 0.000 -1.672 -2.368", "Au -1.448 0.836 -2.368", "Au 1.446 0.835 2.392", "Au 0.000 -1.670 2.392", "Au -1.446 0.835 2.392", "Au -2.918 -1.685 -2.383", "Au 2.918 -1.685 -2.383", "Au 0.000 3.369 -2.383", "Au -2.919 -1.685 2.408", "Au 2.919 -1.685 2.408", "Au 0.000 3.370 2.408", "Au 0.000 0.000 4.797", "Au -1.458 -0.842 -4.763", "Au 0.000 1.684 -4.763", "Au 2.915 3.367 -2.382", "Au 1.458 -0.842 -4.763", "Au 4.374 0.841 -2.382", "Au -1.458 -4.208 -2.382", "Au 1.458 -4.208 -2.382", "Au -4.374 0.841 -2.382", "Au -2.915 3.367 -2.382", "Au 4.376 2.527 0.005"], "at_the_reference": ["Pd 0.000 0.000 0.000", "Au 1.447 0.836 -2.361", "Au -1.447 -0.836 2.361", "Au 1.447 -0.836 2.361", "Au 0.000 -1.671 -2.361", "Au 0.000 1.671 2.361", "Au -1.447 0.836 -2.361", "Au 1.448 2.508 0.000", "Au 2.896 0.000 0.000", "Au -1.448 -2.508 0.000", "Au 1.448 -2.508 0.000", "Au -2.896 0.000 0.000", "Au -1.448 2.508 0.000", "Au 2.918 1.685 2.378", "Au -2.918 -1.685 -2.378", "Au 0.000 -3.370 2.378", "Au 2.918 -1.685 -2.378", "Au -2.918 1.685 2.378", "Au 0.000 3.370 -2.378", "Au 1.458 0.842 4.756", "Au -1.458 -0.842 -4.756", "Au 0.000 -1.684 4.756", "Au 1.458 -0.842 -4.756", "Au -1.458 0.842 4.756", "Au 0.000 1.684 -4.756", "Au -4.373 -0.841 2.377", "Au 2.915 3.367 -2.377", "Au -2.915 -3.367 2.377", "Au 4.373 0.841 -2.377", "Au -1.459 -4.208 -2.377"]}, "run_times": ["r²SCAN relaxation of the perfect crystal, in VASP (1 atoms): 424 s on 16 vCPUs (AMD EPYC).", "r²SCAN relaxation of a fault, with single points of it and of the perfect crystal, in VASP (11 atoms): 1,993 s on 32 vCPUs (AMD EPYC).", "a search of a guest's sites and forms on the learned potential PET-MAD (132 atoms): 52 s on 16 vCPUs (AMD EPYC).", "r²SCAN runs of the wide cell without a guest, in VASP, 2 runs (132 atoms): 3,815 to 7,513 s each on 32 vCPUs (AMD EPYC).", "r²SCAN relaxation and single point of a guest at one site, in VASP, 5 runs (132 atoms): 4,463 to 7,597 s each on 32 vCPUs (AMD EPYC, Intel Xeon).", "PBEsol search for the perfect crystal's volume, in VASP (1 atoms): 59 s on 16 vCPUs (Intel Xeon).", "PBEsol single points on r²SCAN's structures, in VASP, 4 runs (132 atoms): 2,254 to 3,079 s each on 32 vCPUs (AMD EPYC, Intel Xeon).", "RPBE search for the perfect crystal's volume, in VASP (1 atoms): 77 s on 16 vCPUs (Intel Xeon).", "RPBE single points on r²SCAN's structures, in VASP, 4 runs (132 atoms): 3,660 to 4,318 s each on 32 vCPUs (AMD EPYC)."]}